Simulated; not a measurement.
{"formula": "PaSeSBr", "space_group": "P3m1", "property": "electric field gradients and quadrupole couplings", "method": {"name": "r²SCAN+rVV10", "program": "dft", "known_error": "In our tests on 74 crystals, 83 quadrupole couplings of various elements lay typically 10% from the measured ones, and within 25% four times in five, though small ones can be far off."}, "notes": ["The gradients are for atoms at rest. Vzz is the tensor's principal value of largest size. A coupling is the size of eQVzz/h, for the isotope's tabulated quadrupole moment Q (Stone, IAEA, INDC(NDS)-0833, 2021). The gradients are calculated with harder PAW data than usual, which can change the gradients at elements other than Pa by about a tenth.", "Spin–orbit coupling is left out, which can move the gradients at and beside Pa. In our tests it moved some heavy elements' by next to nothing, and Bi's in Bi₂Se₃ by over half.", "The remaining notes are on the crystal's structure and ground state.", "Few compounds of Pa have been made, so a missing competing phase is likelier than usual.", "The gap in r²SCAN+rVV10 is typically 20 to 30% too narrow, by our tests.", "With spin–orbit coupling a gap in r²SCAN+rVV10 is usually too narrow, so it needn't be nearer the real one than the gap without."], "structure": {"cell": {"a": 4.428, "c": 6.871}, "sites": [["Pa", "1a", 0, 0, 0], ["Se", "1b", "1/3", "2/3", 0.2014], ["S", "1c", "2/3", "1/3", 0.8991], ["Br", "1a", 0, 0, 0.5997]], "relaxed_in": "r²SCAN+rVV10", "starting_structure": "a calculated one from the Alexandria database"}, "values": {"sites": {"Pa": {"Vzz_1e21_V_per_m2": 21.8, "asymmetry": 0.0, "Vzz_axis": "along c (towards a neighbouring Br)"}, "Se": {"Vzz_1e21_V_per_m2": 4.25, "asymmetry": 0.0}, "S": {"Vzz_1e21_V_per_m2": -0.91, "asymmetry": 0.0, "isotope": "33S", "quadrupole_coupling_size_MHz": 1.53, "highest_NQR_line_MHz": 0.765}, "Br": {"Vzz_1e21_V_per_m2": 14.2, "asymmetry": 0.0, "isotope": "79Br", "quadrupole_coupling_size_MHz": 106, "highest_NQR_line_MHz": 52.9}}}, "ground_state": {"method": "r²SCAN+rVV10", "program": "dft", "energy_above_hull_meV_per_atom": 104, "magnetic_order": "none"}, "run_times": {"this_property": ["r²SCAN+rVV10 single point with electric field gradients (4 atoms, 450 k-points, 800 eV cutoff): 1.7 min on 4 vCPUs (Intel Xeon)."]}}